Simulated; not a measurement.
{"formula": "InCmS3", "space_group": "Pmc2_1", "property": "relaxed structure and formation energy", "method": {"name": "r²SCAN", "program": "dft", "known_error": "On compounds of Pa to Cm in our tests, with or without rVV10, it missed over 50 measured formation enthalpies by 0.07 to 0.08 eV per atom and 147 volumes by 2.2% on average."}, "notes": ["DFT took every step of the relaxation. No distortion of lower symmetry was looked for, except any that an order of spins or orbitals brings, so the crystal may be unstable against one.", "The values with spin–orbit coupling rest on a further run, with no atom moved and the spins started along c. All the others leave it out. With Pa to Cm we haven't tested the coupling's effect on the formation energy against measurement, and it can differ much between functionals and between programs.", "The hull is built from a list of measured and predicted phases of these elements, in the same method. Most of those were relaxed by a learned potential and then loosely by DFT, which in a few left the potential's cell as it was.", "In our tests the cohesive energies of Th to Cm missed by up to 1 eV per atom.", "The density takes Cm's mass number as 247.", "A label such as S1 counts that element's sites, in the structure's order.", "Our list of phases has no other structure of this formula, so none was compared.", "Nearly all the compounds of Cm from which the hull is built are copies of like elements' compounds, so a missing competing phase is likelier than usual.", "Curium has no stable isotope, so this crystal is radioactive.", "Its gap is called direct or indirect in the zone of the magnetic cell, which is twice as large as the crystal's primitive cell and folds its bands.", "The gap in r²SCAN is typically 20 to 30% too narrow, by our tests.", "r²SCAN can choose the wrong magnetic order, or give one to a crystal that really has none."], "values": {"formation_energy_eV_per_atom": -1.503, "energy_above_hull_meV_per_atom": 19, "cohesive_energy_eV_per_atom": 4.51, "band_gap_eV": 1.83, "gap_is_direct": true, "least_direct_gap_eV": 1.83, "density_g_per_cm3": 6.51, "volume_Å3_per_atom": 23.36, "magnetic_order": "antiferromagnetic", "kind_of_order_is_decided_in_this_method": true, "net_moment_μB_per_formula_unit": 0.0, "formation_energy_with_spin_orbit_eV_per_atom": -1.489, "band_gap_with_spin_orbit_eV": 1.79, "dimensions_of_bonding": 3, "is_polar": true, "nearest_neighbours_Å": {"In–S": 2.49, "Cm–S": 2.81}, "neighbours": {"In": "5 S at 2.49 to 2.82 Å [distorted InS₅ trigonal bipyramid]", "Cm": "8 S at 2.81 to 3.13 Å", "S1": "2 In at 2.55 and 2.56 Å (115° apart) and 2 Cm at 2.97 Å", "S2": "4 Cm (2 at 2.81 and 2 at 2.87 Å) and 1 In at 2.82 Å", "S3": "2 In at 2.49 Å (108° apart) and 2 Cm at 2.93 and 3.13 Å"}, "shortest_distances_of_other_pairs_Å": {"Cm–Cm": 3.95}, "lowest_mixture_of_other_formulas": [{"formula": "InCm3S6", "space_group": "Pnnm", "share_of_atoms": 0.667, "formation_energy_eV_per_atom": -1.9, "structure_is_by_analogy": true}, {"formula": "In2S3", "space_group": "I4_1/amd", "share_of_atoms": 0.333, "formation_energy_eV_per_atom": -0.767, "structure_is_from": "the Materials Project"}], "energy_above_that_mixture_meV_per_atom": 19}, "structure": {"cell": {"a": 4.019, "b": 8.391, "c": 6.925}, "sites": [["In", "2a", 0, 0.1523, 0], ["Cm", "2b", 0.5, 0.3872, 0.4351], ["S", "2a", 0, 0.1328, 0.3673], ["S", "2a", 0, 0.4634, 0.1533], ["S", "2b", 0.5, 0.2515, 0.8246]], "relaxed_in": "r²SCAN", "before_relaxation": {"source": "a guess, made by putting other elements into another crystal's structure, with its cell estimated from like compounds, by learned potentials and a fit to DFT's volumes", "space_group": "Pmc2_1", "cell": {"a": 4.029, "b": 8.379, "c": 6.98}, "sites": [["In", "2a", 0, 0.1528, 0], ["Cm", "2b", 0.5, 0.389, 0.4357], ["S", "2a", 0, 0.1342, 0.3673], ["S", "2a", 0, 0.4632, 0.1566], ["S", "2b", 0.5, 0.2564, 0.8253]]}}, "notes_on_the_results": {"notes": ["Through its 5 S, In shares edges with 4 Cm, and corners with 4 In (In–S–In 108 to 115°) and 4 Cm. Through its 8 S, Cm shares faces with 4 Cm, edges with 4 In, and corners with 4 In and 4 Cm.", "The formation energy is relative to tetragonal In, antiferromagnetic distorted double hcp Cm and orthorhombic S₈.", "The relaxed crystal is itself among the listed phases, one built by analogy with a form of SmInS₃."]}, "run_times": {"relaxation_and_ground_state": ["r²SCAN single point, 14 runs (spin-polarised): from 43 s (10 atoms, 54 k-points, light settings) to 2.8 min (10 atoms, 168 k-points) on 4 vCPUs (Intel Xeon), summing to 17 min.", "r²SCAN single point, 2 runs (20 atoms, spin-polarised): 16 s (3×3×3 k-mesh, light settings) and 1.8 min (100 k-points) on 16 vCPUs (Intel Xeon).", "r²SCAN relaxation (10 atoms, 54 k-points, spin-polarised, 7 steps): 51 s on 16 vCPUs (Intel Xeon).", "r²SCAN single point with band energies, 4 runs (20 atoms, spin-polarised): from 40 s (16 k-points, bands at 13 k-points) to 2.9 min (100 k-points, bands at 47 k-points) on 16 vCPUs (Intel Xeon), summing to 8.0 min.", "r²SCAN+SOC single point with band energies (20 atoms, 16 k-points, bands at 13 k-points): 4.3 min on 16 vCPUs (Intel Xeon).", "Together these used 5.2 vCPU-hours."]}}